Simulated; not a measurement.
{"subject": "Diffusion of one Hf adatom on Ti(0001)", "series": ["Adatoms on Ti(0001), in which the adatom changes", "Hf adatoms on metals' close-packed faces, in which the substrate's metal changes"], "substrate": "The cell has Ti₆₄ and one adatom, in 11.60 × 11.60 Å at 60°, and is 22.2 Å high. It was cut from the hcp crystal (a = 2.901 Å in PBEsol, and r²SCAN+rVV10's c/a of 1.580), with close-packed rows along x, and its lowest 32 atoms are held. In PBEsol the slab's moments of over 0.3 μB are all parallel. The clean slab was relaxed in each semilocal method, also from one random shake, which found nothing lower by over 0.02 eV. No other reconstruction was tried, whatever the real face does.", "method": {"PBEsol": "Plane-wave PAW in the DFT code, with a cutoff of 420 eV (the middle of a smooth one), 3 × 3 k-points centred on Γ, Gaussian smearing of 0.15 eV extrapolated to zero, and a dipole correction. Spin is collinear, with a free moment. Each site and saddle is converged to 0.03 eV/Å on DFT's own forces, and each saddle's DFT curvature along its path is negative or nearly zero, unless a doubt says otherwise. Forces had an SCF tolerance of 1e-6 eV an atom, which is looser than the default. Each energy had the default, and the program's search for lower electronic states. In a magnetic slab that search keeps the order of the slab's moments.", "r²SCAN+rVV10": "Converged in the same way at its own lattice constant (+0.9%), with a cutoff of 450 eV. PBEsol's points didn't give its barriers, so it had a search of its own, from those paths.", "RPBE": "Converged in the same way at its own lattice constant (+2.3%), with a cutoff of 420 eV. Its points began at PBEsol's, and it had no search of its own for other sites or paths.", "search": "The learned potential PET-MAD-S v1.6.0, corrected to this case's 14 PBEsol points, proposed the structures. From 6 unlike places it found 1 site and traced 2 paths between sites, and 6 exchanges with one surface atom, of which DFT followed the lowest if it came within about 0.6 eV of the hops. Every energy here is DFT's, but which sites a saddle joins, and the stability of each point in other directions, rest on that corrected potential. An exchange that DFT didn't follow can still end far below the adatom's lowest site.", "left_out": "The energies have no zero-point or thermal part, and no spin–orbit coupling. The cell is neutral, and the surface has no defects but those named."}, "known_errors": ["Against 87 measured barriers on flat faces, mostly of metals, r²SCAN+rVV10's median error is 26% (0.08 eV), more often too high than too low, which misses our mark of 20%. Between cases that share an adatom or a substrate and differ by over 0.1 eV, it has the right order in 169 of 186 pairs, with a mean error of 47% of the mean difference. The measurements have errors too, and those of different laboratories sometimes differ severalfold. On the 67 that all three have, the median errors are 25% in r²SCAN+rVV10, 26% in PBEsol and 19% in RPBE.", "Against 26 measured adsorption energies of metal atoms, nearly all on metals, r²SCAN+rVV10's median error is 26% (0.53 eV; always guessing the measured median gives 15%), and it binds too strongly in 21. That misses our mark of 10%.", "A harder search from other starts, begun on another potential, was made for 24 random cases of this sort. It changed none of 31 barriers by over 0.03 eV, and 2 more had a value in only one of the searches. Rearranged structures are only met by chance, and it met one over 0.1 eV below the usual search's lowest in 1 of those cases. In one its lowest site was 1.6 eV (20%) higher.", "In 15 random cases on flat metals, two more layers with a finer k-mesh and more vacuum changed barriers by a mean of 0.01 eV (2% of their mean size) and at most 0.03 eV, and adsorption energies by a mean of 0.04 eV (1% or less of their mean size) and at most 0.14 eV. In 1 case the larger cell gave no barrier. In one more the two cells' lowest sites were unlike structures, 2.8 eV apart.", "In 11 random cases on flat metals, a wider cell changed barriers by a mean of 0.01 eV (3% of their mean size) and at most 0.07 eV, and adsorption energies by a mean of 0.04 eV (1% of their mean size) and at most 0.11 eV. In one more the two cells' lowest sites were unlike structures, 1.1 eV apart."], "meanings": "An adsorption energy is from the clean slab and the free atom, and is negative where the atom binds. A barrier for hopping is the highest saddle on the lowest route that was found from the adatom's lowest site to a copy of it, less that site's energy. A structure counts as rearranged, and not as a site, if an atom of the slab has left its place, or if the adatom lies over 2 Å below where it would touch the slab from above (by covalent radii).", "doubts": ["Some of these results are doubtful; see the notes after them."], "energies_eV": {"barrier for hopping, in the easiest direction": {"PBEsol": 0.028, "r²SCAN+rVV10": 0.046, "RPBE": 0.028}, "adsorption energy": {"PBEsol": -6.032, "r²SCAN+rVV10": -5.297, "RPBE": -4.86}}, "agreement_between_methods": ["The barrier for hopping spans 0.018 eV among these 3 methods, or 53% of their mean size.", "The adsorption energy spans 1.172 eV among these 3 methods, or 22% of their mean size.", "They agree on the sign of each energy that more than one of them gives."], "rates_per_second": {"about": "At 25, 100, 250 and 400 °C, for crossing one copy of that saddle from the site that its barrier counts from, by transition-state theory with no tunnelling or recrossing. Every method takes PBEsol's prefactors, which treat the adatom alone, on a held slab, as a quantum harmonic oscillator. The prefactors haven't been checked against measurements, and an error of 0.1 eV in a barrier changes a rate 49-fold at 25 °C and 5.6-fold at 400 °C.", "hopping, in the easiest direction": {"prefactor": "1.2e12, 1.2e12, 1.2e12, 1.2e12 (from vibrations of 1.0, 1.4 and 3.8 THz at the site, and 1.1 and 3.8 THz across the saddle)", "note": "The barrier is under 3 kT from 25 °C in PBEsol, r²SCAN+rVV10 and RPBE. The motion is then no longer by separate hops, and the rate is only a scale.", "PBEsol": "4.0e11, 5.0e11, 6.4e11, 7.4e11", "r²SCAN+rVV10": "2.0e11, 2.9e11, 4.3e11, 5.4e11", "RPBE": "4.0e11, 5.0e11, 6.4e11, 7.4e11", "fastest_over_slowest": "2, 1.8, 1.5, 1.4"}}, "routes_in_PBEsol": {"barrier for hopping, in the easiest direction": "Routes of this height span the whole plane. On the corrected potential one of them has 2 moves, of 1.5 and 1.4 Å, and advances by (2.9, 0.0) Å."}, "sites_and_saddles_in_PBEsol": {"lowest site": {"place": "0.8 Å from the site atop an atom", "nearest_neighbours_A": "1 Ti at 2.47, 2 Ti at 2.89", "height_over_the_clean_slab's_outermost_atom_A": 1.92, "most_displaced_atom_of_the_slab": "Ti, by 0.42 Å", "adatom's_Hirshfeld_moment_muB_along_the_top_layer's": 0.06, "change_in_the_work_function_eV": -0.51, "atoms_around_the_adatom_A": "Hf 0.00 0.00 0.00; Ti 0.70 0.40 -2.34; Ti -0.75 -2.02 -1.91; Ti -2.13 0.36 -1.91; Ti 1.97 -2.00 -1.80; Ti -0.75 2.71 -1.79; Ti 3.55 0.42 -1.83; Ti 2.14 2.87 -1.83"}, "saddle of the hop": {"energy_over_the_lowest_site_eV": 0.028, "place": "0.5 Å from the site atop an atom", "nearest_neighbours_A": "1 Ti at 2.43", "height_over_the_clean_slab's_outermost_atom_A": 1.9, "most_displaced_atom_of_the_slab": "Ti, by 0.47 Å", "adatom's_Hirshfeld_moment_muB_along_the_top_layer's": 0.1, "change_in_the_work_function_eV": -0.5, "adatom's_rough_share_of_the_motion_along_the_path": 0.8, "atoms_around_the_adatom_A": "Hf 0.00 0.00 0.00; Ti 0.01 0.53 -2.37; Ti -1.35 -1.90 -1.85; Ti 1.36 -1.90 -1.84; Ti -2.75 0.50 -1.77; Ti 2.77 0.50 -1.77; Ti -1.44 2.93 -1.81; Ti 1.45 2.93 -1.81"}}, "in_the_other_searches": {"r²SCAN+rVV10": {"lowest site": {"place": "0.7 Å from the site atop an atom", "nearest_neighbours_A": "1 Ti at 2.45", "size_of_the_adatom's_moment_muB": 0.54}, "saddle of the easiest hop": {"place": "a bridge", "nearest_neighbours_A": "1 Ti at 2.62, 1 Ti at 2.66, 2 Ti at 3.08", "size_of_the_adatom's_moment_muB": 0.21}}}, "clean_surface": {"work_function_eV": {"PBEsol": 4.47, "r²SCAN+rVV10": 4.04, "RPBE": 4.0}, "top_layer's_d_band_centre_from_the_Fermi_level_eV": {"PBEsol": {"Ti": 1.05}}, "largest_Hirshfeld_moment_of_an_atom_muB": {"PBEsol": 0.77, "r²SCAN+rVV10": 1.68, "RPBE": 1.19}}, "free_atom": {"moment_muB": {"PBEsol": 2.0, "r²SCAN+rVV10": 2.0, "RPBE": 2.0}}, "notes_on_the_results": {"doubts": ["For the lowest site, saddle of the hop and clean slab, the program warned in PBEsol that it couldn't confirm the electronic state as the lowest."]}, "run_times": ["r²SCAN+rVV10 relaxation of a bulk metal in the DFT code (2 atoms): 12 s on 8 vCPUs (AMD EPYC).", "r²SCAN+rVV10 relaxation of a clean slab (64 atoms): 1,138 s on 16 vCPUs (AMD EPYC).", "PBEsol relaxation of a bulk metal in the DFT code (2 atoms): 9 s on 8 vCPUs (AMD EPYC).", "PBEsol relaxation of a clean slab, 2 runs (64 atoms): 132 to 874 s each on 16 vCPUs (AMD EPYC).", "search for sites and paths on the learned potential PET-MAD-S v1.6.0 (65 atoms): 416 s on 8 vCPUs (AMD EPYC).", "PBEsol single points that steer the search in the DFT code, 3 runs (65 atoms): 484 to 789 s each on 16 vCPUs (AMD EPYC, Intel Xeon 6975P-C).", "search for sites and paths on the learned potential PET-MAD-S v1.6.0, corrected to the DFT points so far, 4 runs (65 atoms): 121 to 680 s each on 8 vCPUs (AMD EPYC, Intel Xeon).", "PBEsol points that settle a minimum, and its search for lower states, in the DFT code (65 atoms): 4,459 s on 16 vCPUs (Intel Xeon).", "PBEsol points that settle a saddle, and its search for lower states, in the DFT code, 2 runs (65 atoms): 1,693 to 1,878 s each on 16 vCPUs (AMD EPYC).", "PBEsol single point of a clean slab, with the search for lower states, in the DFT code (64 atoms): 888 s on 16 vCPUs (AMD EPYC).", "PBEsol states of a free atom in the DFT code (1 atoms): 22 s on 8 vCPUs (AMD EPYC).", "PBEsol single points for the adatom's vibrations in the DFT code, 2 runs (65 atoms): 746 to 1,033 s each on 16 vCPUs (AMD EPYC 9755).", "r²SCAN+rVV10 single point of a clean slab, with the search for lower states, in the DFT code (64 atoms): 332 s on 16 vCPUs (AMD EPYC).", "r²SCAN+rVV10 states of a free atom in the DFT code (1 atoms): 61 s on 8 vCPUs (AMD EPYC).", "r²SCAN+rVV10 points that settle a minimum, and its search for lower states, in the DFT code (65 atoms): 2,246 s on 16 vCPUs (Intel Xeon).", "r²SCAN+rVV10 points that settle a saddle, and its search for lower states, in the DFT code, 3 runs (65 atoms): 1,734 to 6,133 s each on 16 vCPUs (AMD EPYC, Intel Xeon).", "r²SCAN+rVV10 single points that steer the search in the DFT code (65 atoms): 369 s on 16 vCPUs (Intel Xeon).", "RPBE relaxation of a bulk metal in the DFT code (2 atoms): 9 s on 8 vCPUs (AMD EPYC).", "RPBE relaxation of a clean slab, 2 runs (64 atoms): 93 to 278 s each on 16 vCPUs (AMD EPYC).", "RPBE single point of a clean slab, with the search for lower states, in the DFT code (64 atoms): 273 s on 16 vCPUs (AMD EPYC).", "RPBE states of a free atom in the DFT code (1 atoms): 27 s on 8 vCPUs (AMD EPYC).", "RPBE points that settle a minimum, and its search for lower states, in the DFT code (65 atoms): 1,332 s on 16 vCPUs (Intel Xeon).", "RPBE points that settle a saddle, and its search for lower states, in the DFT code, 2 runs (65 atoms): 631 to 1,564 s each on 16 vCPUs (AMD EPYC, Intel Xeon)."]}